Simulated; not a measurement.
{"formula": "GaUBr5", "space_group": "C2/c", "property": "magnetic ground state among collinear orders", "method": {"name": "r²SCAN+U (U = 1 eV on uranium)", "program": "dft", "known_error": "On oxides and halides of Ce and uranium we have tested it on only two measured magnets, which are too few to give its error."}, "notes": ["The moments are spins alone, and a site's is that within a sphere whose radius is about 0.4 of its atom's shortest bond.", "A label such as Br3 counts that element's sites, in the structure's order.", "The values with spin–orbit coupling rest on a further run, with no atom moved and the spins started along c. All the others leave it out. A small change in an actinide's spin doesn't show that the coupling matters little.", "The moments on uranium are the spins alone, without the orbital moment, which opposes the spin and is usually as large or larger. The real moments on uranium, and their order, may be quite different, or they may vanish.", "In our tests on UO₂, CeO₂ and CeF₃, the gap in r²SCAN+U was about 1 to 3 eV too narrow (against the measured gaps in Chen and Kaltsoyannis, J. Phys. Chem. C 126, 11426, 2022; Lukens et al., Chemical Science, 2023; and Itoh et al., Journal of Luminescence, 2009).", "With spin–orbit coupling a gap in r²SCAN+U is usually too narrow, so it needn't be nearer the real one than the gap without."], "caution": "Some of these results are doubtful; see the notes after them.", "structure": {"cell": {"a": 12.398, "b": 8.853, "c": 10.871, "beta": 114.84}, "sites": [["Ga", "4e", 0, 0.4968, 0.25], ["U", "4a", 0, 0, 0], ["Br", "4e", 0, 0.1116, 0.25], ["Br", "8f", 0.0782, 0.2861, 0.9713], ["Br", "8f", 0.2288, 0.0936, 0.64]], "relaxed_in": "r²SCAN+U (U = 1 eV on uranium)", "starting_structure": "a calculated one from the Alexandria database"}, "values": {"magnetic_order": "ferromagnetic", "kind_of_order_is_decided_in_this_method": false, "net_moment_μB_per_formula_unit": 2.0, "magnetisation_T": 0.086, "site_moments_μB": {"U": 1.96, "Br3": -0.04}, "with_spin_orbit": {"sizes_of_spin_moments_μB": {"U": 1.82}, "net_spin_moment_μB_per_formula_unit": 1.88}, "without_it_on_the_same_k_points": {"sizes_of_spin_moments_μB": {"U": 1.96}, "net_spin_moment_μB_per_formula_unit": 2.0}, "list_of_orders": [{"order": "spins opposed in none of the U–U pairs at 5.44 Å and half at 7.62 Å", "energy_meV_per_magnetic_atom": -0.2}, {"order": "spins opposed in none of the U–U pairs at 5.44 Å and all at 7.62 Å", "energy_meV_per_magnetic_atom": -0.2}, {"order": "parallel spins", "energy_meV_per_magnetic_atom": 0}, {"order": "spins opposed in half of the U–U pairs at 5.44 Å and none at 7.62 Å", "energy_meV_per_magnetic_atom": 0.2}, {"order": "spins opposed in all of the U–U pairs at 5.44 Å and none at 7.62 Å", "energy_meV_per_magnetic_atom": 0.4}]}, "ground_state": {"method": "r²SCAN+U", "program": "dft", "energy_above_hull_meV_per_atom": 148}, "notes_on_the_results": {"notes": ["By their coarse meshes of k-points, the list's energies can be several meV off.", "The lowest orders that were compared lie within 1 meV per magnetic atom of each other, so in this method the crystal would order only below about 10 K, if at all, unless other pairs of spins couple more strongly.", "The magnetic order is undecided, since the lowest states are too close to rank with confidence. One of them has opposed spins and no net moment, and the values are for another. The pairs that Br bridges at over 140° are U–Br–U at 5.44 Å (140°).", "No state is clearly lower than this one, of those found from eight collinear starts. The list's distances and energies, per U, are from rougher runs with fewer k-points, on the structure relaxed from parallel spins. With the full k-points, and relaxed only where that promised a gain, the best other state lies 0.2 meV per U lower. That is so slight that parallel spins are shown by convention. The gap depends on the order: in r²SCAN+U and on the same k-points, another state, with opposed spins and no net moment, has a gap that is 0.06 eV wider. The list leaves out further states, from +0.2 up.", "The electrons with a U may settle in several states, and this is the lowest that a search found in this cell."]}}